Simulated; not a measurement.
{"formula": "NaPb2IO6", "space_group": "P2_1/c", "property": "effective masses", "method": {"name": "r²SCAN without spin–orbit coupling or phonons, as the bare bands' conductivity masses, averaged over each edge's carriers at 300 K", "program": "The DFT code and BoltzTraP2 26.3.1", "known_error": "Without spin–orbit coupling, masses in compounds of Tl, Pb, Bi, Po or At can be far off, and in our tests on two lead chalcogenides were about four times the measured ones or more."}, "notes": ["A carrier's mass is the harmonic mean over directions.", "The distance to the next band is the least at one k-point, among the states within 0.1 eV of the edge.", "Spin–orbit coupling on its heavy atoms can change the masses markedly.", "Coordinates of k are in the reciprocal axes of the conventional cell.", "The remaining notes are on the crystal's structure and ground state.", "The gap in r²SCAN is typically 20 to 30% too narrow, by our tests.", "With spin–orbit coupling a gap in r²SCAN is usually too narrow, so it needn't be nearer the real one than the gap without."], "values": {"electron_mass_mₑ": 2.0, "electron_masses_by_direction_mₑ": {"along b": 1.3, "at 9° from the normal to the ab plane": 1.8, "at 9° from a": 5.1}, "electron_density_of_states_mass_mₑ": 2.2, "effective_density_of_conduction_states_at_300_K_per_cm3": 8.4e+19, "conduction_bottom_at": "Γ", "distance_to_the_next_conduction_band_eV": 0.17, "hole_mass_mₑ": 2.2, "hole_masses_by_direction_mₑ": {"along b": 1.2, "at 2° from the normal to the ab plane": 2.6, "at 2° from a": 6.3}, "hole_density_of_states_mass_mₑ": 5.6, "effective_density_of_valence_states_at_300_K_per_cm3": 3.3e+20, "valence_top_at": "near k = (0.23, 0.47, −0.27)", "distance_to_the_next_valence_band_eV": 0.0}, "structure": {"cell": {"a": 6.023, "b": 5.687, "c": 10.15, "beta": 125.73}, "sites": [["Na", "2a", 0, 0, 0], ["Pb", "4e", 0.2652, 0.0142, 0.7589], ["I", "2d", 0.5, 0, 0.5], ["O", "4e", 0.2077, 0.0363, 0.2796], ["O", "4e", 0.3233, 0.2057, 0.5577], ["O", "4e", 0.3306, 0.7373, 0.5204]], "relaxed_in": "r²SCAN", "starting_structure": "a calculated one from the Materials Project"}, "ground_state": {"method": "r²SCAN", "program": "dft", "energy_above_hull_meV_per_atom": 0, "magnetic_order": "none"}, "run_times": {"this_property": ["r²SCAN single point with band energies, 5 runs (20 atoms, 36 k-points): from 9 s (bands at 63 k-points) to 23 s (bands at 320 k-points) on 16 vCPUs (AMD EPYC), summing to 91 s.", "r²SCAN single point with band energies (20 atoms, 36 k-points, bands at 1 k-point): 12 s on 4 vCPUs (AMD EPYC).", "BoltzTraP2, band interpolation and Boltzmann transport (20 atoms, 6 bands, 562 irreducible k-points): 4 s on 4 vCPUs (AMD EPYC).", "Together these used 25 vCPU-minutes."]}}